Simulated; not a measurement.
{"material": "ZnSe/In₀.₃₁₂₅Ga₀.₆₈₇₅As on GaAs(110)", "family": "junctions between semiconductors of different families", "design": {"substrate": "GaAs", "face": "110", "first": "ZnSe", "second": "In0.3125Ga0.6875As"}, "junction": "ZnSe/In₀.₃₁₂₅Ga₀.₆₈₇₅As on GaAs(110)", "substrate": "GaAs", "face": "110", "method": "VASP. Each layer is strained to the substrate's lattice and relaxed in r²SCAN+rVV10. Its band edges are HSE06's, plus the shift that spin–orbit coupling gives the valence edge in r²SCAN. A superlattice of the two, relaxed in r²SCAN, lines them up. An alloy's conduction edge is the centre of its lowest unfolded valley. Its valence edge comes from the centre of its cell's three top levels, split again by the standard three-band formula, with its parents' calculated splitting under this strain and the cell's own strength of spin–orbit coupling.", "check_against_measurements": {"summary": "Against 14 measured junctions between families, the barrier for holes missed by 0.38 eV on average and by up to 0.75. Ten have germanium or its tin alloy as one side, six of them from one laboratory, and all ten steps came out too large in size. Only two join a III–V to a II–VI, and both came out about 0.2 eV too small. The other two, with silicon and copper chloride, came out 0.6 eV too small, and silicon-rich layers were left out of these rules after that was seen. Ten were measured on (001), where the offset depends on the interface's make-up, and all were calculated on (110). Barriers for electrons missed by 0.34 on average, their changes were no better than predicting none, and the gaps weren't scored.", "properties": {"barrier for holes": {"bar": "missed, with values 0.38 eV off on average against a bar of 0.34, though its error in a change is 0.17 where predicting no change has 0.49", "least_change_taken_as_resolved": "0.65 eV"}}, "failed": {"barrier for electrons": "an error in a change of 0.34 eV, against a bar of 0.17 and 0.33 for predicting no change"}}, "limits": "The atoms are at rest and the interfaces abrupt. Each layer is taken as coherent and uniform, whether or not it could be grown so. This method's gaps are mostly too small, by up to about 0.3 eV in cubic III–V compounds, 0.5 in cubic II–VI ones and 0.9 in ZnO, so it can close a narrow gap that is really open. Real interfaces between families mix and dope each other, which is left out. Against the centre of the top levels in cells of 256 atoms, in r²SCAN without spin–orbit coupling, an alloy's valence edge was mostly within 0.04 eV, but up to 0.12 too low in alloys of very unlike anions, whose highest, partly localised level lay up to 0.18 above it. The small cell also mixes the valleys, so the conduction edge can lie 0.3 eV above the cell's lowest level, and is then uncertain by about 0.1.", "definition": "A barrier is the step in energy that a carrier meets in passing from the first layer into the second, as the mean of the superlattice's two interfaces. For electrons it is the second layer's conduction edge less the first's, and for holes the first layer's valence edge less the second's.", "barriers_eV": {"HSE06": {"electrons": -0.3, "holes": -1.154}, "HSE06 with spin–orbit coupling": {"electrons": -0.3, "holes": -1.116}}, "alignment_as_calculated": "of type I, with both carriers in the second layer, though its smaller barrier is near enough to zero for the method's error to change the type", "first_layer": {"material": "ZnSe", "cell": "four atoms", "unstrained_a_by_Vegards_law_A": 5.647, "mean_strain_in_plane_percent": 0.07, "strain_along_growth_axis_percent": -0.04, "mean_tensile_stress_in_plane_GPa": 0.1, "mean_bond_lengths_A": {"Zn–Se": 2.446}, "band_gap_eV": {"HSE06": 2.44, "HSE06 with spin–orbit coupling": 2.318}, "HSE06_valleys_above_conduction_edge_eV": {"Γ": [-0.0], "L": [1.22, 1.22, 1.23, 1.23], "X": [1.39, 1.39, 1.39], "Δ": [1.51, 1.51, 1.51]}, "r2SCAN_splitting_of_top_two_valence_bands_eV": 0.003, "structure_before_relaxing": {"cell_A": [[3.996, 0.0, 0.0], [0.0, 5.651, 0.0], [0.0, 0.0, 3.991]], "symbols": ["Zn", "Se", "Zn", "Se"], "positions_A": [[0.0, 0.0, 0.998], [0.0, 1.413, 2.994], [1.998, 2.826, 2.994], [1.998, 4.238, 0.998]]}, "structure_after_relaxing": {"cell_A": [[3.996, 0.0, 0.0], [0.0, 5.651, 0.0], [0.0, 0.0, 3.991]], "symbols": ["Zn", "Se", "Zn", "Se"], "positions_A": [[0.0, 0.0, 0.998], [0.0, 1.413, 2.994], [1.998, 2.826, 2.994], [1.998, 4.238, 0.998]]}}, "second_layer": {"material": "In0.3125Ga0.6875As", "cell": "one special quasirandom structure of 32 atoms", "unstrained_a_by_Vegards_law_A": 5.787, "mean_strain_in_plane_percent": -2.35, "strain_along_growth_axis_percent": 1.61, "mean_tensile_stress_in_plane_GPa": -3.6, "mean_bond_lengths_A": {"Ga–As": 2.44, "In–As": 2.576}, "band_gap_eV": {"HSE06": 0.986, "HSE06 with spin–orbit coupling": 0.901}, "HSE06_valleys_above_conduction_edge_eV": {"Γ": [0.0], "L": [0.8, 0.8, 0.37, 0.37], "X": [0.94, 0.94, 0.54], "Δ": [0.96, 0.97, 0.6]}, "splitting_of_top_two_valence_bands_from_its_parents_under_this_strain_eV": 0.138, "small_cells_own_highest_level_above_the_valence_edge_eV": 0.011, "structure_before_relaxing": {"cell_A": [[7.992, 0.0, 0.0], [0.0, 11.302, 0.0], [0.0, 0.0, 8.302]], "symbols": ["In", "As", "Ga", "As", "In", "As", "In", "As", "Ga", "As", "In", "As", "Ga", "As", "Ga", "As", "In", "As", "Ga", "As", "Ga", "As", "Ga", "As", "Ga", "As", "Ga", "As", "Ga", "As", "Ga", "As"], "positions_A": [[0.0, 0.0, 1.038], [0.0, 1.413, 3.113], [1.998, 2.826, 3.113], [1.998, 4.238, 1.038], [0.0, 0.0, 5.189], [0.0, 1.413, 7.264], [1.998, 2.826, 7.264], [1.998, 4.238, 5.189], [0.0, 5.651, 1.038], [0.0, 7.064, 3.113], [1.998, 8.476, 3.113], [1.998, 9.889, 1.038], [0.0, 5.651, 5.189], [0.0, 7.064, 7.264], [1.998, 8.476, 7.264], [1.998, 9.889, 5.189], [3.996, 0.0, 1.038], [3.996, 1.413, 3.113], [5.994, 2.826, 3.113], [5.994, 4.238, 1.038], [3.996, 0.0, 5.189], [3.996, 1.413, 7.264], [5.994, 2.826, 7.264], [5.994, 4.238, 5.189], [3.996, 5.651, 1.038], [3.996, 7.064, 3.113], [5.994, 8.476, 3.113], [5.994, 9.889, 1.038], [3.996, 5.651, 5.189], [3.996, 7.064, 7.264], [5.994, 8.476, 7.264], [5.994, 9.889, 5.189]]}, "structure_after_relaxing": {"cell_A": [[7.992, 0.0, 0.0], [0.0, 11.302, 0.0], [0.0, 0.0, 8.316]], "symbols": ["In", "As", "Ga", "As", "In", "As", "In", "As", "Ga", "As", "In", "As", "Ga", "As", "Ga", "As", "In", "As", "Ga", "As", "Ga", "As", "Ga", "As", "Ga", "As", "Ga", "As", "Ga", "As", "Ga", "As"], "positions_A": [[-0.041, 0.02, 1.048], [0.005, 1.57, 3.12], [2.02, 2.922, 3.139], [2.008, 4.33, 1.137], [-0.032, 0.023, 5.193], [-0.099, 1.51, 7.28], [2.025, 2.933, 7.263], [1.998, 4.356, 5.103], [-0.039, 5.662, 1.04], [-0.099, 6.966, 3.128], [2.011, 8.439, 3.138], [1.997, 9.783, 0.934], [-0.036, 5.67, 5.193], [-0.0, 7.016, 7.26], [2.013, 8.413, 7.255], [2.09, 9.875, 5.298], [4.033, 0.028, 1.045], [3.996, 1.477, 3.217], [5.975, 2.912, 3.136], [5.973, 4.222, 1.027], [4.04, 0.005, 5.198], [4.101, 1.414, 7.178], [5.971, 2.916, 7.259], [5.991, 4.247, 5.21], [4.025, 5.668, 1.04], [4.092, 6.944, 3.119], [5.978, 8.412, 3.133], [5.99, 9.669, 1.05], [4.029, 5.669, 5.195], [3.995, 6.993, 7.273], [5.979, 8.406, 7.258], [5.912, 9.758, 5.182]]}}, "superlattice_before_relaxing": {"cell_A": [[7.992, 0.0, 0.0], [0.0, 11.302, 0.0], [0.0, 0.0, 32.596]], "symbols": ["Zn", "Se", "Zn", "Se", "Zn", "Se", "Zn", "Se", "Zn", "Se", "Zn", "Se", "Zn", "Se", "Zn", "Se", "Zn", "Se", "Zn", "Se", "Zn", "Se", "Zn", "Se", "Zn", "Se", "Zn", "Se", "Zn", "Se", "Zn", "Se", "Zn", "Se", "Zn", "Se", "Zn", "Se", "Zn", "Se", "Zn", "Se", "Zn", "Se", "Zn", "Se", "Zn", "Se", "Zn", "Se", "Zn", "Se", "Zn", "Se", "Zn", "Se", "Zn", "Se", "Zn", "Se", "Zn", "Se", "Zn", "Se", "In", "As", "Ga", "As", "In", "As", "In", "As", "Ga", "As", "In", "As", "Ga", "As", "Ga", "As", "In", "As", "Ga", "As", "Ga", "As", "Ga", "As", "Ga", "As", "Ga", "As", "Ga", "As", "Ga", "As", "In", "As", "Ga", "As", "In", "As", "In", "As", "Ga", "As", "In", "As", "Ga", "As", "Ga", "As", "In", "As", "Ga", "As", "Ga", "As", "Ga", "As", "Ga", "As", "Ga", "As", "Ga", "As", "Ga", "As"], "positions_A": [[0.0, 0.0, 0.998], [0.0, 1.413, 2.994], [1.998, 2.826, 2.994], [1.998, 4.238, 0.998], [0.0, 0.0, 4.989], [0.0, 1.413, 6.985], [1.998, 2.826, 6.985], [1.998, 4.238, 4.989], [0.0, 0.0, 8.981], [0.0, 1.413, 10.976], [1.998, 2.826, 10.976], [1.998, 4.238, 8.981], [0.0, 0.0, 12.972], [0.0, 1.413, 14.968], [1.998, 2.826, 14.968], [1.998, 4.238, 12.972], [0.0, 5.651, 0.998], [0.0, 7.064, 2.994], [1.998, 8.476, 2.994], [1.998, 9.889, 0.998], [0.0, 5.651, 4.989], [0.0, 7.064, 6.985], [1.998, 8.476, 6.985], [1.998, 9.889, 4.989], [0.0, 5.651, 8.981], [0.0, 7.064, 10.976], [1.998, 8.476, 10.976], [1.998, 9.889, 8.981], [0.0, 5.651, 12.972], [0.0, 7.064, 14.968], [1.998, 8.476, 14.968], [1.998, 9.889, 12.972], [3.996, 0.0, 0.998], [3.996, 1.413, 2.994], [5.994, 2.826, 2.994], [5.994, 4.238, 0.998], [3.996, 0.0, 4.989], [3.996, 1.413, 6.985], [5.994, 2.826, 6.985], [5.994, 4.238, 4.989], [3.996, 0.0, 8.981], [3.996, 1.413, 10.976], [5.994, 2.826, 10.976], [5.994, 4.238, 8.981], [3.996, 0.0, 12.972], [3.996, 1.413, 14.968], [5.994, 2.826, 14.968], [5.994, 4.238, 12.972], [3.996, 5.651, 0.998], [3.996, 7.064, 2.994], [5.994, 8.476, 2.994], [5.994, 9.889, 0.998], [3.996, 5.651, 4.989], [3.996, 7.064, 6.985], [5.994, 8.476, 6.985], [5.994, 9.889, 4.989], [3.996, 5.651, 8.981], [3.996, 7.064, 10.976], [5.994, 8.476, 10.976], [5.994, 9.889, 8.981], [3.996, 5.651, 12.972], [3.996, 7.064, 14.968], [5.994, 8.476, 14.968], [5.994, 9.889, 12.972], [7.951, 0.02, 17.013], [0.005, 1.57, 19.085], [2.02, 2.922, 19.104], [2.008, 4.33, 17.102], [7.959, 0.023, 21.159], [7.893, 1.51, 23.246], [2.025, 2.933, 23.228], [1.998, 4.356, 21.069], [7.953, 5.662, 17.005], [7.893, 6.966, 19.093], [2.011, 8.439, 19.103], [1.997, 9.783, 16.9], [7.956, 5.67, 21.159], [7.992, 7.016, 23.225], [2.013, 8.413, 23.22], [2.09, 9.875, 21.264], [4.033, 0.028, 17.01], [3.996, 1.477, 19.183], [5.975, 2.912, 19.102], [5.973, 4.222, 16.992], [4.04, 0.005, 21.163], [4.101, 1.414, 23.143], [5.971, 2.916, 23.225], [5.991, 4.247, 21.175], [4.025, 5.668, 17.005], [4.092, 6.944, 19.084], [5.978, 8.412, 19.099], [5.99, 9.669, 17.015], [4.029, 5.669, 21.16], [3.995, 6.993, 23.238], [5.979, 8.406, 23.224], [5.912, 9.758, 21.148], [7.951, 0.02, 25.329], [0.005, 1.57, 27.4], [2.02, 2.922, 27.42], [2.008, 4.33, 25.418], [7.959, 0.023, 29.474], [7.893, 1.51, 31.561], [2.025, 2.933, 31.544], [1.998, 4.356, 29.384], [7.953, 5.662, 25.321], [7.893, 6.966, 27.409], [2.011, 8.439, 27.419], [1.997, 9.783, 25.215], [7.956, 5.67, 29.474], [7.992, 7.016, 31.54], [2.013, 8.413, 31.536], [2.09, 9.875, 29.579], [4.033, 0.028, 25.325], [3.996, 1.477, 27.498], [5.975, 2.912, 27.417], [5.973, 4.222, 25.308], [4.04, 0.005, 29.479], [4.101, 1.414, 31.459], [5.971, 2.916, 31.54], [5.991, 4.247, 29.491], [4.025, 5.668, 25.321], [4.092, 6.944, 27.4], [5.978, 8.412, 27.414], [5.99, 9.669, 25.331], [4.029, 5.669, 29.476], [3.995, 6.993, 31.554], [5.979, 8.406, 31.539], [5.912, 9.758, 29.463]]}, "superlattice_after_relaxing": {"cell_A": [[7.992, 0.0, 0.0], [0.0, 11.302, 0.0], [0.0, 0.0, 32.596]], "symbols": ["Zn", "Se", "Zn", "Se", "Zn", "Se", "Zn", "Se", "Zn", "Se", "Zn", "Se", "Zn", "Se", "Zn", "Se", "Zn", "Se", "Zn", "Se", "Zn", "Se", "Zn", "Se", "Zn", "Se", "Zn", "Se", "Zn", "Se", "Zn", "Se", "Zn", "Se", "Zn", "Se", "Zn", "Se", "Zn", "Se", "Zn", "Se", "Zn", "Se", "Zn", "Se", "Zn", "Se", "Zn", "Se", "Zn", "Se", "Zn", "Se", "Zn", "Se", "Zn", "Se", "Zn", "Se", "Zn", "Se", "Zn", "Se", "In", "As", "Ga", "As", "In", "As", "In", "As", "Ga", "As", "In", "As", "Ga", "As", "Ga", "As", "In", "As", "Ga", "As", "Ga", "As", "Ga", "As", "Ga", "As", "Ga", "As", "Ga", "As", "Ga", "As", "In", "As", "Ga", "As", "In", "As", "In", "As", "Ga", "As", "In", "As", "Ga", "As", "Ga", "As", "In", "As", "Ga", "As", "Ga", "As", "Ga", "As", "Ga", "As", "Ga", "As", "Ga", "As", "Ga", "As"], "positions_A": [[-0.023, -0.052, 0.988], [-0.005, 1.345, 3.004], [1.992, 2.758, 3.005], [2.0, 4.308, 1.1], [-0.006, -0.054, 4.995], [-0.007, 1.365, 6.98], [1.992, 2.772, 6.986], [1.993, 4.181, 4.992], [-0.009, -0.062, 8.958], [-0.007, 1.348, 10.95], [1.993, 2.759, 10.963], [1.992, 4.187, 8.978], [-0.005, -0.08, 12.932], [-0.006, 1.468, 14.828], [1.996, 2.888, 15.003], [1.995, 4.199, 12.935], [-0.019, 5.71, 0.903], [-0.009, 7.011, 2.987], [1.99, 8.413, 2.976], [1.998, 9.829, 0.964], [-0.007, 5.59, 4.976], [-0.008, 7.004, 6.974], [1.992, 8.416, 6.96], [1.992, 9.836, 4.966], [-0.009, 5.6, 8.981], [-0.007, 7.019, 10.977], [1.992, 8.427, 10.95], [1.991, 9.833, 8.951], [-0.005, 5.59, 12.965], [-0.004, 6.951, 15.013], [1.993, 8.403, 14.976], [1.993, 9.809, 12.958], [4.016, -0.044, 0.927], [3.992, 1.343, 2.958], [5.99, 2.76, 2.956], [5.984, 4.235, 0.973], [3.99, -0.051, 4.969], [3.99, 1.36, 6.967], [5.986, 2.775, 6.962], [5.987, 4.177, 4.954], [3.99, -0.059, 8.956], [3.991, 1.342, 10.959], [5.986, 2.761, 10.955], [5.986, 4.183, 8.963], [3.992, -0.079, 12.953], [4.0, 1.464, 14.865], [5.994, 2.888, 14.994], [5.988, 4.202, 12.929], [4.01, 5.706, 0.939], [3.996, 7.022, 3.003], [5.992, 8.412, 2.985], [5.991, 9.783, 0.949], [3.992, 5.592, 4.982], [3.991, 7.005, 6.978], [5.987, 8.42, 6.968], [5.988, 9.84, 4.972], [3.991, 5.599, 8.981], [3.991, 7.021, 10.973], [5.988, 8.429, 10.978], [5.986, 9.829, 8.969], [3.992, 5.593, 12.958], [3.998, 6.968, 14.992], [5.998, 8.413, 15.037], [5.991, 9.806, 13.002], [7.971, 0.058, 17.053], [0.008, 1.645, 19.091], [2.027, 2.994, 19.099], [2.008, 4.245, 17.003], [7.962, 0.074, 21.154], [7.894, 1.556, 23.252], [2.03, 2.977, 23.229], [2.002, 4.415, 21.074], [7.978, 5.597, 17.126], [7.908, 7.029, 19.113], [2.017, 8.521, 19.107], [1.999, 9.829, 16.889], [7.966, 5.737, 21.179], [7.999, 7.079, 23.241], [2.018, 8.476, 23.244], [2.096, 9.93, 21.285], [4.016, 0.058, 17.102], [4.001, 1.553, 19.226], [5.979, 2.984, 19.145], [5.987, 4.21, 17.019], [4.047, 0.056, 21.186], [4.113, 1.469, 23.164], [5.98, 2.975, 23.247], [5.997, 4.318, 21.209], [4.012, 5.605, 17.086], [4.086, 6.997, 19.085], [5.98, 8.477, 19.103], [5.993, 9.744, 17.037], [4.029, 5.734, 21.171], [3.998, 7.055, 23.249], [5.984, 8.463, 23.24], [5.915, 9.802, 21.165], [7.956, 0.082, 25.354], [0.01, 1.64, 27.427], [2.023, 2.996, 27.432], [2.013, 4.382, 25.417], [7.959, 0.125, 29.528], [7.9, 1.448, 31.73], [2.024, 2.859, 31.49], [2.001, 4.405, 29.417], [7.962, 5.715, 25.322], [7.898, 7.008, 27.407], [2.012, 8.492, 27.443], [2.003, 9.842, 25.242], [7.96, 5.734, 29.48], [7.995, 7.101, 31.51], [2.019, 8.466, 31.47], [2.092, 9.975, 29.572], [4.036, 0.091, 25.354], [4.0, 1.555, 27.515], [5.983, 2.982, 27.434], [5.979, 4.284, 25.324], [4.045, 0.1, 29.5], [4.106, 1.358, 31.576], [5.986, 2.852, 31.506], [5.999, 4.288, 29.524], [4.027, 5.724, 25.324], [4.096, 6.988, 27.406], [5.984, 8.46, 27.406], [5.993, 9.73, 25.338], [4.035, 5.729, 29.488], [3.998, 7.064, 31.539], [5.979, 8.453, 31.423], [5.916, 9.857, 29.417]]}, "run_times": ["r²SCAN+rVV10 relaxation of a strained layer in VASP, 2 runs (4 to 32 atoms): 47 to 2,287 s each on 16 vCPUs (AMD EPYC, Intel Xeon).", "r²SCAN and HSE06 levels of a strained layer in VASP, 2 runs (4 to 32 atoms): 163 to 1,725 s each on 16 vCPUs (AMD EPYC).", "r²SCAN levels of a strained layer, without and with spin–orbit coupling, in VASP, 2 runs (4 to 32 atoms): 51 to 692 s each on 16 vCPUs (AMD EPYC, Intel Xeon).", "r²SCAN relaxation of the superlattice in VASP (128 atoms): 2,561 s on 60 vCPUs (Intel Xeon)."]}